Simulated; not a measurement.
{"conductor": "MoP (WC type)", "space_group": "P-6m2 (187)", "shape": "a free-standing (0001) film with both faces ending in Mo", "atoms_in_the_bare_cut's_repeat": "Mo10P9", "cover_on_the_upper_face": "H", "nominal_thickness_nm_at_r²SCAN's_lattice": 3.02, "series": ["The (0001) films of MoP (WC type) with both faces ending in Mo, with H on the upper face", "Covers on the 3.02 nm (0001) film of MoP (WC type) with both faces ending in Mo"], "about": "The ballistic conductance counts the channels that are open along the current, with the atoms at rest. It's the most that this perfect periodic structure could pass, with ideal contacts, and isn't a resistivity: a real line conducts far less once it's longer than a mean free path, and roughness can scatter its surface's states most.", "method": "Plane-wave PAW DFT in VASP, in r²SCAN, PBEsol, RPBE and PBEsol+SOC, at 450 eV, with the datasets H, P and Mo_pv, about 13 Å of vacuum and no dipole correction. The structure is r²SCAN's, and in PBEsol and RPBE it's scaled evenly to that method's own bulk volume, without being relaxed again. PBEsol+SOC adds spin–orbit coupling to PBEsol's converged potential, without further self-consistency. The self-consistent run, which gives the work function, has a Gaussian smearing of 0.06 eV, and k-points that span 60 Å or more. In its fixed potential we took the bands and their slopes at 126 k-points in r²SCAN. Our own script then continued each level linearly across its cell of that mesh, found the chemical potential at 300 K, and averaged the number of open channels over the electrons' energies. The bulk's values are calculated likewise, along the same direction. The nominal thickness is that of a layer that holds the conductor's atoms at the bulk's mean volume for an atom. The adsorption energy is over the bare film and half of a molecule of H2, at 0 K and with no zero-point energy, so a negative one binds. 1 fΩ m² is 10⁻¹⁵ Ω m², and one quantum is 77.5 µS.", "structure_found_by": "It's a flat cut through the crystal. It keeps r²SCAN's bulk lattice along its plane, in the shortest repeat. PBEsol relaxed all its atoms, both as cut and from a shaken start with no symmetry. The shaken one ended no lower, to within 7 meV, so r²SCAN then relaxed the other. Longer repeats and other packings weren't searched, so it needn't be the lowest form, and a real film might reconstruct or break up. One H atom in each 2 of those repeats was then set on the upper face at 6 places in turn, and the whole film was shaken and relaxed in PBEsol. Those ended up to 0.24 eV apart, and r²SCAN relaxed the lowest, in any symmetry that it nearly had and that cost it no energy. It did the same for the next that was over 0.02 eV higher, and this is the lower of the two. Other coverages, other orders and starts beneath the face weren't tried. The cover has one atom in every 2 repeats of the bare film, or 5.5 per nm². It's perfectly ordered, so it changes the bands but scatters nothing. Its atoms lie 3.2 Å apart, in rows that are 5.6 Å apart and run at 60° to [11-20] and 30° to [1-100]. r²SCAN's relaxation has 0.1 eV of smearing, and k-points that span 40 Å or more. With those it also tried a start with parallel moments and one with mixed signs. No moment of 0.1 μB stayed that lowers the cell by 3 meV, so the final runs start with no spin.", "tests": "Our sums gave free electrons' exact conductance within 1% in one, two and three dimensions, but they can miscount at a node or a small gap, usually upwards, unless the mesh there is very fine. Several metals' bulk conductances are within about 1% of those that a second code, our DFT code, gave by another method, and CoSi's and CuAl2's within 3%. A finer mesh moved most tested bulks' by at most about 1%. In seven films, of Cu, Ru, Mo, NiAl, MoP, CoSi and NbAs, a cutoff of 600 eV, 5 Å more vacuum, denser k-points or a finer mesh for the bands moved r²SCAN's conductance by at most 1.1%, its excess energy by 0.4% and its work function by 0.03 eV (0.7%). ", "lab_check": "The conductance hasn't been checked against measurements. The work functions missed our check, on 24 clean faces of ten elements, in films of 1.5 nm or more, against Derry, Kern and Worth's recommended values (as arXiv:1902.07811 quotes them). On average r²SCAN's were 0.28 eV (5.9%) off, PBEsol's 0.20 eV (4.2%) and RPBE's 0.41 eV (8.7%), mostly too low, where our mark was 5%. Their changes between faces were 38 to 43% off, against a mark of 35%, though about 89% had the right sign.", "results": {"r²SCAN": {"ballistic_conductance_along": {"[11-20]": {"in_quanta_of_2e2_over_h_per_nm_of_width": 19.8, "per_area_of_the_cross_section_per_fOhm_m2": 0.508, "the_bulk's_per_fOhm_m2": 0.6, "over_the_bulk's": 0.847, "over_the_bare_film's": 0.888, "quanta_with_the_chemical_potential_shifted_by_eV": {"-0.2": 20.1, "-0.1": 20.4, "+0.1": 19.3, "+0.2": 18.7}, "conductivity_over_the_bulk's_if_all_states_had_one_lifetime": 0.559}, "[1-100]": {"in_quanta_of_2e2_over_h_per_nm_of_width": 21.2, "per_area_of_the_cross_section_per_fOhm_m2": 0.544, "the_bulk's_per_fOhm_m2": 0.593, "over_the_bulk's": 0.917, "over_the_bare_film's": 0.939, "quanta_with_the_chemical_potential_shifted_by_eV": {"-0.2": 21.9, "-0.1": 21.8, "+0.1": 21.0, "+0.2": 20.7}, "conductivity_over_the_bulk's_if_all_states_had_one_lifetime": 0.638}}, "density_of_states_at_the_chemical_potential_per_eV_and_atom_of_the_conductor": 0.485, "the_bulk's_density_of_states": 0.369, "mean_of_the_two_faces'_work_functions_eV": 4.13, "adsorption_energy_eV_per_atom": -0.86}, "PBEsol": {"lengths_scaled_by": 0.993, "ballistic_conductance_along": {"[11-20]": {"in_quanta_of_2e2_over_h_per_nm_of_width": 21.4, "per_area_of_the_cross_section_per_fOhm_m2": 0.553, "the_bulk's_per_fOhm_m2": 0.628, "over_the_bulk's": 0.881, "over_the_bare_film's": 0.891, "quanta_with_the_chemical_potential_shifted_by_eV": {"-0.2": 21.0, "-0.1": 21.4, "+0.1": 20.3, "+0.2": 19.1}, "conductivity_over_the_bulk's_if_all_states_had_one_lifetime": 0.567}, "[1-100]": {"in_quanta_of_2e2_over_h_per_nm_of_width": 22.7, "per_area_of_the_cross_section_per_fOhm_m2": 0.585, "the_bulk's_per_fOhm_m2": 0.62, "over_the_bulk's": 0.944, "over_the_bare_film's": 0.932, "quanta_with_the_chemical_potential_shifted_by_eV": {"-0.2": 22.7, "-0.1": 22.9, "+0.1": 22.1, "+0.2": 21.0}, "conductivity_over_the_bulk's_if_all_states_had_one_lifetime": 0.633}}, "density_of_states_at_the_chemical_potential_per_eV_and_atom_of_the_conductor": 0.536, "the_bulk's_density_of_states": 0.384, "mean_of_the_two_faces'_work_functions_eV": 4.24, "adsorption_energy_eV_per_atom": -0.98}, "RPBE": {"lengths_scaled_by": 1.0061, "ballistic_conductance_along": {"[11-20]": {"in_quanta_of_2e2_over_h_per_nm_of_width": 20.8, "per_area_of_the_cross_section_per_fOhm_m2": 0.529, "the_bulk's_per_fOhm_m2": 0.604, "over_the_bulk's": 0.876, "over_the_bare_film's": 0.89, "quanta_with_the_chemical_potential_shifted_by_eV": {"-0.2": 20.7, "-0.1": 20.7, "+0.1": 19.8, "+0.2": 18.9}, "conductivity_over_the_bulk's_if_all_states_had_one_lifetime": 0.578}, "[1-100]": {"in_quanta_of_2e2_over_h_per_nm_of_width": 21.9, "per_area_of_the_cross_section_per_fOhm_m2": 0.559, "the_bulk's_per_fOhm_m2": 0.597, "over_the_bulk's": 0.937, "over_the_bare_film's": 0.929, "quanta_with_the_chemical_potential_shifted_by_eV": {"-0.2": 22.1, "-0.1": 22.1, "+0.1": 21.4, "+0.2": 20.7}, "conductivity_over_the_bulk's_if_all_states_had_one_lifetime": 0.644}}, "density_of_states_at_the_chemical_potential_per_eV_and_atom_of_the_conductor": 0.555, "the_bulk's_density_of_states": 0.408, "mean_of_the_two_faces'_work_functions_eV": 3.98, "adsorption_energy_eV_per_atom": -0.66}, "PBEsol+SOC": {"lengths_scaled_by": 0.993, "ballistic_conductance_along": {"[11-20]": {"in_quanta_of_2e2_over_h_per_nm_of_width": 20.8, "per_area_of_the_cross_section_per_fOhm_m2": 0.537, "the_bulk's_per_fOhm_m2": 0.627, "over_the_bulk's": 0.855, "over_the_bare_film's": 0.871, "quanta_with_the_chemical_potential_shifted_by_eV": {"-0.2": 20.5, "-0.1": 21.1, "+0.1": 20.0, "+0.2": 19.0}, "conductivity_over_the_bulk's_if_all_states_had_one_lifetime": 0.542}, "[1-100]": {"in_quanta_of_2e2_over_h_per_nm_of_width": 22.2, "per_area_of_the_cross_section_per_fOhm_m2": 0.573, "the_bulk's_per_fOhm_m2": 0.619, "over_the_bulk's": 0.925, "over_the_bare_film's": 0.922, "quanta_with_the_chemical_potential_shifted_by_eV": {"-0.2": 22.5, "-0.1": 22.5, "+0.1": 21.7, "+0.2": 20.8}, "conductivity_over_the_bulk's_if_all_states_had_one_lifetime": 0.62}}, "density_of_states_at_the_chemical_potential_per_eV_and_atom_of_the_conductor": 0.531, "the_bulk's_density_of_states": 0.385}}, "agreement_on_the_conductance_per_area": {"[11-20]": {"range_across_methods_as_percent_of_their_mean": 9, "it_is": "below the bulk's in every method"}, "[1-100]": {"range_across_methods_as_percent_of_their_mean": 7, "it_is": "below the bulk's in every method"}}, "inside_the_film": {"about": "In r²SCAN. The shares of the conductance along [11-20] weigh each state by its projections on the atoms' spheres, which favour d orbitals.", "layers": 19, "spacings_of_the_top_layers_in_the_bulk_and_here_A": [[1.59, 1.462], [1.59, 1.641], [1.59, 1.594]], "the_cover": {"atoms_per_nm2": 5.5, "height_over_the_conductor's_highest_atom_A": 0.75, "bonds_within_1.25_times_its_shortest_A": {"Mo": [2.02, 2.02, 2.02]}, "percent_of_the_conductance": 0.1}, "percent_of_the_conductance_by_layer_from_the_top": [["Mo2", 13.1], ["P2", 0.6], ["Mo2", 9.9], ["P2", 0.6], ["Mo2", 8.3], ["P2", 0.5], ["Mo2", 8.1], ["P2", 0.5], ["Mo2", 7.9], ["P2", 0.5], ["Mo2", 8.0], ["P2", 0.5], ["Mo2", 8.1], ["P2", 0.6], ["Mo2", 8.8], ["P2", 0.5], ["Mo2", 11.9], ["P2", 0.4], ["Mo2", 11.0]], "surface_states": {"about": "States with over three quarters of their weight within 5 Å of the outermost atoms. We haven't tested which of them are topological.", "percent_of_the_conductance": 13, "percent_of_the_atoms_that_lie_there": 38}}, "structure_in_r²SCAN": {"repeat_A": [[4.8539, 2.8024, 0.0], [-1.618, 2.8024, 0.0]], "currents'_directions": {"[11-20]": [1.0, 0.0, 0.0], "[1-100]": [0.0, -1.0, 0.0]}, "atoms_A": [["Mo", -0.002, 0.01, 7.552], ["P", 1.616, 0.944, 8.945], ["Mo", -0.002, 0.011, 10.63], ["P", 1.616, 0.945, 12.206], ["Mo", -0.002, 0.011, 13.817], ["P", 1.616, 0.945, 15.411], ["Mo", -0.002, 0.01, 17.001], ["P", 1.616, 0.945, 18.595], ["Mo", -0.003, 0.01, 20.179], ["P", 1.616, 0.944, 21.768], ["Mo", -0.002, 0.01, 23.357], ["P", 1.616, 0.944, 24.941], ["Mo", -0.003, 0.01, 26.536], ["P", 1.615, 0.944, 28.121], ["Mo", -0.004, 0.009, 29.717], ["P", 1.613, 0.943, 31.316], ["Mo", -0.012, 0.005, 32.91], ["P", 1.601, 0.936, 34.526], ["Mo", -0.001, 0.011, 36.009], ["Mo", 1.616, 2.813, 7.553], ["P", 3.234, 3.747, 8.945], ["Mo", 1.616, 2.813, 10.63], ["P", 3.234, 3.747, 12.206], ["Mo", 1.616, 2.813, 13.817], ["P", 3.234, 3.747, 15.411], ["Mo", 1.616, 2.813, 17.001], ["P", 3.234, 3.747, 18.594], ["Mo", 1.616, 2.813, 20.179], ["P", 3.234, 3.747, 21.769], ["Mo", 1.616, 2.813, 23.357], ["P", 3.233, 3.747, 24.941], ["Mo", 1.615, 2.812, 26.535], ["P", 3.232, 3.746, 28.12], ["Mo", 1.614, 2.811, 29.716], ["P", 3.231, 3.745, 31.314], ["Mo", 1.618, 2.814, 32.908], ["P", 3.243, 3.752, 34.574], ["Mo", 1.61, 2.809, 36.016], ["H", 3.233, 1.878, 36.766]]}, "run_times": ["r²SCAN relaxation of a bulk crystal, in VASP, 4 runs (1 to 2 atoms): 13 to 80 s each on 16 vCPUs (AMD EPYC).", "r²SCAN bands of a bulk crystal, in VASP (2 atoms): 307 s on 16 vCPUs (AMD EPYC).", "PBEsol relaxation of a bulk crystal, in VASP, 4 runs (1 to 2 atoms): 6 to 25 s each on 16 vCPUs (AMD EPYC).", "PBEsol bands of a bulk crystal, in VASP (2 atoms): 85 s on 16 vCPUs (Intel Xeon).", "RPBE relaxation of a bulk crystal, in VASP, 4 runs (1 to 2 atoms): 9 to 28 s each on 16 vCPUs (AMD EPYC).", "RPBE bands of a bulk crystal, in VASP (2 atoms): 112 s on 16 vCPUs (AMD EPYC).", "PBEsol bands with spin–orbit coupling of a bulk crystal, in VASP (2 atoms): 344 s on 16 vCPUs (AMD EPYC).", "PBEsol relaxation of a film, in VASP, 2 runs (19 atoms): 820 to 2,062 s each on 16 vCPUs (Intel Xeon).", "r²SCAN relaxation of a film, in VASP (19 atoms): 3,074 s on 16 vCPUs (AMD EPYC).", "r²SCAN single point of a film, in VASP, 3 runs (19 atoms): 1,459 to 2,418 s each on 16 vCPUs (AMD EPYC, Intel Xeon).", "r²SCAN bands of a film, in VASP (19 atoms): 1,739 s on 16 vCPUs (Intel Xeon).", "r²SCAN single point of a bulk crystal, in VASP, 2 runs (1 to 2 atoms): 17 to 59 s each on 16 vCPUs (AMD EPYC, Intel Xeon).", "PBEsol bands of a film, in VASP (19 atoms): 1,199 s on 16 vCPUs (AMD EPYC).", "PBEsol single point of a bulk crystal, in VASP, 2 runs (1 to 2 atoms): 12 to 16 s each on 16 vCPUs (AMD EPYC, Intel Xeon).", "RPBE bands of a film, in VASP (19 atoms): 858 s on 16 vCPUs (AMD EPYC).", "RPBE single point of a bulk crystal, in VASP, 2 runs (1 to 2 atoms): 9 to 16 s each on 16 vCPUs (AMD EPYC).", "PBEsol bands with spin–orbit coupling of a film, in VASP (19 atoms): 2,485 s on 16 vCPUs (AMD EPYC).", "PBEsol relaxation of a film, in VASP, 8 runs (39 atoms): 368 to 10,161 s each on 32 vCPUs (AMD EPYC, Intel Xeon).", "PBEsol relaxation of a film, in VASP, which ended unfinished (39 atoms): 7,845 s on 32 vCPUs (Intel Xeon).", "r²SCAN relaxation of a film, in VASP, 2 runs (39 atoms): 11,407 to 12,021 s each on 32 vCPUs (AMD EPYC).", "r²SCAN single point of a film, in VASP, 4 runs (39 atoms): 2,986 to 12,281 s each on 32 vCPUs (AMD EPYC, Intel Xeon).", "r²SCAN bands of a film, in VASP (39 atoms): 11,663 s on 32 vCPUs (Intel Xeon).", "r²SCAN relaxation of a molecule, in VASP, 2 runs (2 atoms): 26 to 31 s each on 16 vCPUs (AMD EPYC).", "r²SCAN single point of a molecule, in VASP (2 atoms): 12 s on 16 vCPUs (AMD EPYC).", "PBEsol bands of a film, in VASP (39 atoms): 4,730 s on 32 vCPUs (AMD EPYC).", "PBEsol single point of a film, in VASP (19 atoms): 956 s on 16 vCPUs (AMD EPYC).", "PBEsol relaxation of a molecule, in VASP, 2 runs (2 atoms): 6 to 11 s each on 16 vCPUs (AMD EPYC, Intel Xeon).", "PBEsol single point of a molecule, in VASP (2 atoms): 7 s on 16 vCPUs (AMD EPYC).", "RPBE bands of a film, in VASP (39 atoms): 3,849 s on 32 vCPUs (AMD EPYC).", "RPBE single point of a film, in VASP (19 atoms): 1,445 s on 16 vCPUs (AMD EPYC).", "RPBE relaxation of a molecule, in VASP, 2 runs (2 atoms): 6 to 25 s each on 16 vCPUs (AMD EPYC).", "RPBE single point of a molecule, in VASP (2 atoms): 8 s on 16 vCPUs (AMD EPYC).", "PBEsol bands with spin–orbit coupling of a film, in VASP (39 atoms): 9,303 s on 32 vCPUs (Intel Xeon)."]}